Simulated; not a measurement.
{"material": "Im-3m Cr(100) on I-4 Ni₃P(110)", "family": "joints between two conductors", "design": {"substrate": "Ni3P", "film": "Cr", "fit": 1}, "method": "One abrupt interface between two stoichiometric slabs in vacuum, at 0 K, with the film strained to the substrate. Indices are on the axes of each space group's standard setting. Each crystal was relaxed beforehand in r²SCAN+rVV10 in VASP. The learned potential PET-MAD ranked its faces and endings, and with D3 chose the arrangement, and but for magnetic metals and some other magnets set the film's thinning and inner displacements and each slab's far face, which DFT holds as they are. r²SCAN+rVV10 in our DFT code (PAW, 480 eV, dipole correction) relaxed up to 6 Å on each side of the interface, and the same atoms of each slab alone, for up to three pairs of endings. The values are those of the pair with the highest work of separation less the cost of its two cuts, which is the potential's less what the bare slabs gain in DFT.", "check_against_measurements": {"summary": "The works were compared with published values for 30 pairs. The 6 pairs of solid elements, whose values rest on estimated surface energies, were 0.27 J/m² off (root mean square), but the 24 of a metal on a carbide, nitride or boride, mostly measured as liquid drops and then raised by 28% (the median by which the solid metals' calculated surface energies exceed their liquids' measured surface tensions), were 1.3 J/m² too high on average, and their differences hardly beat predicting none (1.15 against 1.26 J/m²). The work functions of 41 faces, nearly all of elements, were 0.31 eV off, and 0.11 eV too low on average. Works between other compounds, and the distance, are unchecked. About a fifth of the library was added after this comparison: most of its magnets, ordered alloys and semimetals, every crystal of over 24 atoms, and those with Pr, Nd or a noble gas.", "properties": {"work of separation": {"bar": "missed, with an error in a change of 1.18 J/m², against a bar of 0.45 and 1.44 for predicting no change", "least_change_taken_as_resolved": "1.45 J/m²"}, "contact potential": {"bar": "missed, with an error in a change of 0.41 eV, against a bar of 0.30 and 0.82 for predicting no change", "least_change_taken_as_resolved": "0.45 eV"}}}, "warnings": ["r²SCAN makes chromium's moments several times too large, and its real order is a spin-density wave, so these values needn't be real chromium's.", "Chromium's calculated lattice constant is 2.3% over the measured one, so the strains aren't real chromium's.", "Nothing tests how far the two crystals would react in time, or whether this interface could be grown. Other faces, endings or oxygen contents can give very different values."], "substrate": {"formula": "Ni3P", "space_group": "I-4", "lattice_lengths_A": [8.844, 8.844, 4.317], "face": "(110)", "cells_in_the_ending": 1, "outer_planes_before_relaxing": "Ni₂, NiP at 0.4 Å, P at 1.0 Å, Ni at 1.3 Å", "on_the_relaxed_bare_face": "each element's outermost atom lies at a depth of 0.0 Å for Ni and 0.2 Å for P", "bare_work_function_eV": 4.89}, "film": {"formula": "Cr", "space_group": "Im-3m", "lattice_lengths_A": [2.951, 2.951, 2.951], "face": "(100)", "cells_in_the_ending": 1, "outer_planes_before_relaxing": "Cr, Cr at 1.5 Å, Cr at 3.0 Å", "space_group_note": "The group is that without the spins. The cell was relaxed in a magnetic order of lower symmetry.", "note": "The lattice lengths are the unstrained crystal's, and the bare levels the strained film's.", "bare_work_function_eV": 3.82}, "fit": "3 cells of Cr(100) on 1 of Ni₃P(110), with [011] along [001], in 27.0 Å² and 56 atoms; the film is strained by +3.5% and −0.1% in the plane and −1.8% along its normal", "values": {"work_of_separation_J_per_m2": 3.61, "shortest_distance_across_A": 2.37, "contact_potential_eV": -1.07}, "standard_errors": {}, "definitions": {"work_of_separation_J_per_m2": "The energy to part the interface into two relaxed slabs, with the film still strained.", "shortest_distance_across_A": "The shortest distance between an atom of the substrate and one of the film.", "contact_potential_eV": "The film's work function less the substrate's, on the bare faces that join."}, "search": ["the learned potential PET-MAD, with D3's dispersion, relaxed 32 placings, and has a work of separation of 4.99 J/m² for this one", "Ni₃P ends, before relaxing and in one cell of its face, in Ni₂, NiP at 0.4 Å, P at 1.0 Å, Ni at 1.3 Å", "Cr ends, before relaxing and in one cell of its face, in Cr, Cr at 1.5 Å, Cr at 3.0 Å", "the potential has no spin, and was given V in place of Cr", "in the search, magnetic Cr kept its bulk's structure throughout"], "other_endings": [], "bonding": "shortest distance across 2.37 Å (Cr–P, the film's atom first); contacts within 1.17 times their covalent radii and 0.7 Å of both atoms' shortest: Cr–P 7.4 per nm² at 2.37–2.49 Å, Cr–Ni 59.3 per nm² at 2.37–3.06 Å", "magnetism": ["bulk Cr is antiferromagnetic, with 2.7 µB on Cr, which came lowest from 3 collinear starts in VASP's r²SCAN before it was relaxed, by 293 meV for each magnetic atom; longer and non-collinear orders weren't tried, and the real crystal's may differ", "in our DFT code's spheres, which differ from VASP's, its magnetic atoms nearest the interface have 2.6 to 2.8 µB on Cr, against 3.3 µB on Cr at the bare face; inside the slab they have 2.6 µB on Cr", "Cr's cells are counted as magnetic ones, and its slab's moments needn't cancel", "with spins started as in the bulk, the joined cell has −0.1 µB, and its parts 0.0"], "moments_of_the_structures_atoms_bohr_magnetons": [-0.0, -0.01, 0.0, -0.0, -0.0, 0.0, 0.0, 0.01, 0.0, 0.0, 0.0, 0.0, 0.0, 0.0, -0.0, -0.0, 0.0, -0.01, -0.0, -0.01, -0.0, -0.02, -0.0, 0.03, -0.02, -0.01, -0.03, -0.01, 0.38, -0.01, 0.34, 0.37, -3.31, 2.69, -2.51, 2.59, -2.57, 2.59, -2.43, 2.75, -3.3, 2.69, -2.5, 2.59, -2.56, 2.6, -2.41, 2.74, -3.3, 2.69, -2.5, 2.59, -2.56, 2.6, -2.42, 2.59], "structure": {"cell_A": [[4.317, 0.0, 0.0], [2.158, 6.254, 0.0], [0.0, 0.0, 35.84]], "symbols": "Ni Ni P Ni P Ni Ni Ni Ni Ni Ni P Ni P Ni Ni Ni Ni P Ni P Ni Ni Ni Ni Ni Ni P Ni P Ni Ni Cr Cr Cr Cr Cr Cr Cr Cr Cr Cr Cr Cr Cr Cr Cr Cr Cr Cr Cr Cr Cr Cr Cr Cr", "substrate_atoms": 32, "positions_from_the_learned_potential_A": [[3.35, 5.36, 6.59], [4.34, 2.96, 6.64], [5.5, 4.74, 6.77], [3.26, 0.66, 6.88], [1.12, 1.2, 7.19], [2.26, 3.03, 7.67], [2.17, 5.59, 8.66], [4.3, 4.32, 8.72], [4.31, 1.93, 9.03], [2.14, 0.71, 9.15], [2.2, 3.34, 10.05], [5.31, 5.22, 10.39], [3.16, 5.62, 10.96], [1.16, 1.64, 10.92], [4.3, 3.45, 11.28], [3.34, 1.04, 11.34], [5.5, 5.21, 12.65], [2.14, 2.84, 12.65], [3.34, 4.64, 13.06], [0.98, 0.68, 13.01], [3.16, 1.06, 13.56], [4.33, 2.94, 13.96], [4.37, 5.63, 14.82], [2.21, 4.37, 14.97], [2.02, 2.0, 15.15], [4.29, 0.69, 15.4], [4.58, 3.59, 16.34], [3.17, 5.47, 16.67], [5.2, 5.81, 17.53], [3.26, 1.88, 16.86], [2.49, 3.69, 17.68], [0.99, 1.44, 17.6], [2.87, 3.63, 29.25], [5.03, 3.63, 27.8], [2.87, 3.63, 26.35], [5.03, 3.63, 24.9], [2.87, 3.63, 23.45], [5.03, 3.63, 22.0], [2.87, 3.63, 20.56], [5.03, 3.63, 19.11], [5.03, 5.72, 29.25], [2.87, 5.72, 27.8], [5.03, 5.72, 26.35], [2.87, 5.72, 24.9], [5.03, 5.72, 23.45], [2.87, 5.72, 22.0], [5.03, 5.72, 20.56], [2.87, 5.72, 19.11], [0.71, 1.55, 29.25], [2.87, 1.55, 27.8], [0.71, 1.55, 26.35], [2.87, 1.55, 24.9], [0.71, 1.55, 23.45], [2.87, 1.55, 22.0], [0.71, 1.55, 20.56], [2.87, 1.55, 19.11]], "relaxed_positions_A": [[3.35, 5.36, 6.59], [4.34, 2.96, 6.64], [5.5, 4.74, 6.77], [3.26, 0.66, 6.88], [1.12, 1.2, 7.19], [2.26, 3.03, 7.67], [2.17, 5.59, 8.66], [4.3, 4.32, 8.72], [4.31, 1.93, 9.03], [2.14, 0.71, 9.15], [2.2, 3.34, 10.05], [5.31, 5.22, 10.39], [3.16, 5.62, 10.96], [1.16, 1.64, 10.92], [4.3, 3.45, 11.28], [3.34, 1.04, 11.34], [5.51, 5.22, 12.66], [2.15, 2.84, 12.66], [3.34, 4.65, 13.07], [1.0, 0.68, 13.02], [3.18, 1.08, 13.58], [4.36, 2.96, 13.97], [4.38, 5.64, 14.83], [2.21, 4.39, 14.99], [2.06, 2.01, 15.17], [4.31, 0.7, 15.4], [4.56, 3.6, 16.36], [3.21, 5.44, 16.69], [5.27, 5.88, 17.46], [3.3, 1.87, 16.91], [2.42, 3.68, 17.62], [1.05, 1.38, 17.56], [2.87, 3.63, 29.31], [5.03, 3.63, 27.86], [2.87, 3.63, 26.41], [5.03, 3.63, 24.96], [2.87, 3.63, 23.48], [5.01, 3.63, 22.01], [2.82, 3.63, 20.52], [4.85, 3.62, 19.05], [5.03, 5.71, 29.31], [2.87, 5.71, 27.86], [5.03, 5.71, 26.41], [2.87, 5.71, 24.96], [5.03, 5.71, 23.48], [2.87, 5.71, 22.02], [5.04, 5.7, 20.51], [2.92, 5.7, 19.15], [0.71, 1.55, 29.31], [2.87, 1.55, 27.86], [0.71, 1.55, 26.41], [2.87, 1.55, 24.96], [0.71, 1.54, 23.48], [2.87, 1.54, 22.03], [0.73, 1.55, 20.52], [2.92, 1.53, 19.22]], "largest_force_eV_per_A": 0.036}, "run_times": ["structure search with the learned potential PET-MAD and D3 (56 atoms): 102 s on 16 vCPUs (AMD EPYC).", "r²SCAN+rVV10 relaxation of a slab in our DFT code, 3 runs (24 to 56 atoms): 80 to 698 s each on 16 vCPUs (Intel Xeon).", "r²SCAN+rVV10 single point of a slab in our DFT code, 3 runs (24 to 56 atoms): 34 to 421 s each on 16 vCPUs (Intel Xeon)."]}